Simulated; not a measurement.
{"formula": "CoCuAs", "space_group": "P4/nmm", "property": "optical response and colour of a metal", "method": {"name": "r²SCAN", "program": "dft", "known_error": "In our tests on 21 metals, its reflectance near 633 nm missed the measured one by 4 percentage points in the median, but by 19 to 28 in copper, TiN and AuAl₂, and in an earlier test by 38 in VN."}, "notes": ["The spectrum is that of independent particles, without local fields or spin–orbit coupling. The free electrons' damping isn't calculated, but taken as 0.1 eV. The transitions between bands are smeared by 0.1 eV, and their lifetimes, which would smooth peaks and dips, are left out.", "A reflectance is a flat surface's at normal incidence, and the colour is that of its mirror reflection in daylight. They and ε are means over polarisations. The film is free-standing and has that mean ε, and the sunlight is AM1.5G. The sphere is far smaller than the wavelength, and a value for a range is a mean over photon energy.", "r²SCAN puts the filled d bands of Cu too high, so any transitions from them begin too low, in a true metal by some tenths of an eV. These are the figures of the magnetic order that is given, and can change much with that order. The plasma energy and colour can be far off if the moments are false.", "The lowest plasmon is taken as the first energy at which ε₁ rises through zero with an ε₂ under 2, or under 5 if that zero is sharp. The strongest peak of energy loss can lie far higher. Over 8 eV ε₁ often grazes zero, so the plasmon can be many eV wide, and another zero could have counted. Its energy hasn't been tested against measurement.", "The remaining notes are on the crystal's structure and ground state.", "r²SCAN puts the magnetic metals Cr, Fe and Co too low in energy beside many of their compounds, so one that has been made can seem unstable, most of all where that element is among its competing phases.", "r²SCAN can give a metal moments that are too large, or that the real one lacks, and can choose the wrong order."], "values": {"unscreened_plasma_energy_of_free_electrons_eV": 4.21, "least_unscreened_plasma_energy_over_polarisations_eV": 3.45, "polarisation_of_plasmon_and_onset": "across c", "lowest_plasmon_eV": 17.67, "interband_onset_eV": null, "reflectance_percent": {"450 nm": 43, "550 nm": 45, "633 nm": 47, "650 nm": 49}, "permittivity_at_633_nm": {"ε1": 0.1, "ε2": 15}, "interband_ε2": {"0.5 eV": 28, "0.75 eV": 27, "1 eV": 26, "1.25 eV": 25, "1.5 eV": 22, "2 eV": 14, "3 eV": 13, "5 eV": 8.3}, "colour_CIELAB": {"L*": 73, "a*": 2, "b*": 2, "C*": 3}, "sunlight_absorbed_by_an_opaque_piece_percent": 47, "daylight_through_a_10_nm_film_percent": 32, "width_of_hyperbolic_range_eV": 0.0, "absorption_of_a_small_sphere_in_water_um2_per_um3": {"400 to 700 nm": 17, "700 to 1350 nm": 6.1}, "mean_interband_ε2_from_800_to_2500_nm": 26}, "structure": {"origin_choice": 2, "cell": {"a": 3.743, "c": 5.608}, "sites": [["Co", "2a", 0.75, 0.25, 0], ["Cu", "2c", 0.25, 0.25, 0.3174], ["As", "2c", 0.25, 0.25, 0.7452]], "relaxed_in": "r²SCAN", "starting_structure": "a calculated one from the Alexandria database"}, "ground_state": {"method": "r²SCAN", "program": "dft", "energy_above_hull_meV_per_atom": 97, "magnetic_order": "ferromagnetic"}, "notes_on_the_results": {"notes": ["The free electrons' plasma energy is 4.21 eV (4.5 across c and 3.4 along c). The plasmon is given for light polarised across c, where the crystal conducts best. That polarisation's ε₁ first rises through zero at 1.21 eV, but with an ε₂ of 22 that is too damped to count as a plasmon. The lowest zero that is sharp, or has little loss, is the plasmon at 17.67 eV.", "Up to 8 eV, the mean ε₂ of the transitions between bands has a local peak of 9.5 at 5.3 eV. For light polarised across c, the ε₂ of the transitions between bands is already over 1 at 0.3 eV, the lowest energy that is looked at, so no onset is given. A clear window, in which it stays under 1 just above the plasmon, is looked for only where the plasmon lies under 5 eV.", "At 633 nm, by axis, ε is −0.27 + 18i across c and 0.82 + 8.3i along c. Depending on the polarisation, it reflects 52% across c and 37% along c, a contrast of 15 points.", "Between 0.5 and 5 eV, a small sphere of it in water absorbs with its most prominent peak at 4.32 eV, where its cross-section for each volume is 49 μm² per μm³ and ε is −0.17 + 7.1i for the polarisation that absorbs most. The sphere's plasmon needs ε₁ near −3.5 and a small ε₂.", "From 3.42 eV to 4.35 eV, ε₁ is negative for one polarisation and positive for another, and that is the widest of several such stretches. But to count as hyperbolic it has to be larger in size than ε₂ in both, and no such range is 0.05 eV wide. Within that stretch it comes nearest at 3.84 eV, where ε is −0.77 + 9.3i across c and 2.9 + 10i along c."]}, "run_times": {"this_property": ["r²SCAN single point with independent-particle optics (6 atoms, 1,600 k-points, 800-point k-mesh for the optics, 90 bands, k·p interpolation between the k-points, spin-polarised): 2.2 min on 4 vCPUs (Intel Xeon)."]}}